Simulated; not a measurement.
{"material": "amorphous SiO₂/largely crystalline HfO₂ with an oxide layer of 75% W and 25% Na", "family": "dipole layers between amorphous silica and largely crystalline hafnia", "design": {"dopant": "W", "codopant": "Na", "share": 25}, "added_cations_1e14_per_cm2": {"Na": 1.81, "W": 5.44}, "method": "Learned potentials made this structure. NEP89 quenched the two films, and PET-MAD relaxed them, and then, with every mass set to 25 u, melted the middle of the stack at 5000 K, held it at 3200 K for 4.5 ps, cooled it to 1400 K in 9 ps and then to 100 K, and relaxed it. r²SCAN at 500 eV (PAW, Γ point, dipole correction) then relaxed it for up to 12 steps, towards 0.12 eV/Å. Atoms tagged 0 stayed where the potentials put them, and those tagged 2 moved as one body. The undoped stacks' and crystalline oxides' values were calculated beforehand in the DFT code, with the same PAW files. A threshold shift is the vacuum step of a blank, which is the same stack with a layer of HfO₂, less this stack's.", "check_against_measurements": "This method missed its check: for six elements, differences between mean shifts were 0.32 V off, where 0.25 was allowed and predicting no change gives 0.44. That supports a large change's direction, and not its size. The other quantities are unchecked. No measured shift was compared for Na. No measured shift was compared for W.", "limits": "There is no silicon channel, gate metal or fixed charge, and the layer was put at the interface by hand. The potentials have no explicit long-range electrostatics. PET-MAD's energies favour large dipoles more than r²SCAN's do, so it probably exaggerates differences between layers. The slab's free faces can set its gap. The melt's height is fixed by an assumed volume for each oxide, which the added thickness mostly repeats.", "note": "This is one small glass. Its step scatters from glass to glass by 0.6 to 1.2 V, depending on the layer, so only the mean of many is a prediction. A state's shares are as the DFT code divides it among the atoms, and another division would give other shares.", "zero_of_the_shifts": "The blank only adds HfO₂ to HfO₂, which should shift nothing, yet its vacuum step lies 0.26 ± 0.05 V from that of the stack with no layer, for an unknown cause. So the zero of these shifts is unsure by about that much, and those from the blank were mostly more negative than the measured ones.", "threshold_shift_of_all_cells_V": {"mean": -0.614, "standard_error": 0.08, "cells": 126, "mean_from_the_stack_with_no_layer": -0.355}, "r2SCAN": {"vacuum_step_hafnia_less_silica_eV": -0.683, "slab_gap_eV": 2.639, "highest_filled_state_shares": {"O": 0.94, "Si": 0.0, "Hf": 0.05, "Na": 0.0, "W": 0.0}, "lowest_empty_state_shares": {"O": 0.39, "Si": 0.0, "Hf": 0.03, "Na": 0.0, "W": 0.58}, "threshold_shift_V": -0.051, "largest_force_left_eV_per_angstrom": 0.613, "dopants": {"Na": {"effective_coordination_number": 4.13, "oxygen_bond_angstrom": 2.369, "share_of_its_oxygens_on_Si": 0.22, "share_of_its_oxygens_on_Hf": 0.56}, "W": {"effective_coordination_number": 4.76, "oxygen_bond_angstrom": 1.851, "share_of_its_oxygens_on_Si": 0.04, "share_of_its_oxygens_on_Hf": 0.69}}, "Si_O_Si_bridges": 46, "oxygens_on_one_Si": 3, "O_O_bonds": 0}, "structure_from_the_learned_potentials": {"cell_angstrom": [10.5, 10.5, 30.0], "elements": "O O Si O O O O O O O Si O O O Si Si O O Si Si O O Si Si O O Si O Si Si O Si Si Si Si Si O Si Si O Si O Si O O O O O Si O O O O O O Si O O O O O O O Si O O Si O O O O O O Hf Hf Hf O O O Hf O O O O O Hf O O O Hf Hf Hf O O O Hf O O O O O Hf O O O O O O O Hf O O O O Hf O Hf O O Hf Hf O O O Hf O O O O O Hf O Hf Hf Hf Hf O Hf O O O Hf O Hf O Na W W O O O O W Na O O O W O O O W O O O W O O O O O", "tags": "101000101101001011110110100000111000111111111010111100001000001000010111221122212111221111121222212112122121221211111212211122222221111211122221111111111111111111111111111", "positions_angstrom": [[8.512, 8.897, 10.096], [10.096, 2.97, 6.133], [1.078, 9.84, 11.46], [10.276, 7.886, 8.256], [8.275, 9.634, 7.612], [0.673, 5.413, 7.374], [7.68, 1.924, 7.739], [6.567, 9.819, 5.468], [1.093, 6.305, 9.847], [0.782, 0.642, 12.39], [7.968, 6.648, 6.482], [6.092, 5.808, 12.885], [10.433, 0.871, 7.677], [6.603, 4.826, 8.474], [6.366, 7.138, 11.965], [10.237, 1.318, 6.122], [4.35, 3.807, 13.094], [9.751, 2.87, 12.552], [8.418, 3.214, 11.672], [2.346, 5.512, 10.498], [8.426, 7.992, 5.626], [3.228, 2.476, 11.163], [5.769, 4.251, 12.44], [3.906, 7.888, 8.032], [3.405, 6.614, 10.992], [9.047, 0.356, 5.498], [1.273, 0.52, 8.508], [5.052, 3.951, 6.652], [8.095, 9.594, 6.0], [8.754, 8.41, 8.564], [5.593, 4.278, 10.815], [3.766, 8.194, 11.047], [3.064, 2.801, 9.585], [2.573, 0.771, 5.968], [4.541, 2.48, 7.103], [5.128, 10.182, 6.133], [2.523, 9.078, 11.672], [0.425, 1.961, 13.358], [8.737, 8.95, 11.703], [7.793, 7.807, 12.391], [6.78, 5.101, 10.043], [5.128, 8.214, 11.965], [2.899, 3.425, 12.436], [2.823, 4.407, 9.431], [2.029, 4.732, 11.896], [2.347, 10.496, 7.404], [7.08, 3.262, 12.645], [4.578, 6.407, 7.883], [8.565, 2.456, 8.837], [8.194, 4.612, 10.775], [6.557, 6.657, 10.422], [8.456, 2.128, 10.421], [7.896, 7.128, 8.051], [5.435, 1.147, 6.815], [3.135, 2.264, 6.307], [9.962, 4.317, 7.095], [5.568, 0.378, 13.4], [4.354, 2.448, 8.709], [2.32, 7.533, 7.793], [6.473, 6.124, 6.124], [8.878, 5.3, 6.372], [1.109, 0.936, 5.288], [4.049, 8.594, 9.503], [0.96, 6.769, 8.268], [9.624, 3.639, 8.542], [4.681, 8.892, 7.018], [5.628, 5.337, 7.275], [1.787, 1.961, 9.072], [3.78, 10.468, 5.209], [10.371, 8.767, 11.887], [1.864, 2.746, 13.437], [0.974, 10.134, 9.844], [5.805, 5.626, 22.781], [7.059, 2.124, 24.362], [0.454, 2.293, 20.711], [8.651, 0.388, 19.243], [8.528, 5.628, 22.967], [5.805, 2.125, 22.78], [5.767, 0.375, 24.737], [6.149, 5.443, 20.639], [5.766, 7.381, 24.736], [2.441, 5.683, 19.278], [1.838, 7.44, 20.974], [9.885, 5.568, 14.548], [0.513, 3.877, 24.728], [9.644, 7.377, 23.255], [9.844, 7.491, 21.094], [7.191, 7.332, 20.54], [1.891, 3.706, 20.639], [5.688, 9.403, 17.21], [0.082, 2.225, 16.929], [7.062, 9.123, 24.362], [7.208, 9.483, 18.614], [3.28, 2.127, 22.976], [5.808, 9.122, 22.778], [9.642, 3.876, 23.254], [0.513, 0.376, 24.729], [6.018, 0.856, 16.661], [8.529, 9.126, 22.968], [4.537, 3.953, 21.078], [9.953, 0.369, 21.053], [4.392, 7.379, 23.266], [7.551, 1.706, 14.883], [8.209, 7.375, 24.785], [2.954, 3.877, 24.788], [7.016, 3.738, 20.772], [5.766, 3.879, 24.737], [4.775, 0.259, 21.164], [8.207, 3.877, 24.78], [1.804, 9.125, 24.362], [4.336, 2.022, 19.214], [0.512, 7.376, 24.729], [6.148, 7.356, 17.151], [2.147, 9.244, 19.217], [8.819, 7.226, 19.274], [7.261, 0.379, 20.752], [3.418, 3.873, 19.349], [0.556, 5.621, 22.772], [9.806, 9.085, 19.082], [1.806, 5.624, 24.361], [7.061, 5.627, 24.362], [4.616, 7.351, 21.093], [8.816, 0.931, 17.131], [8.778, 3.378, 16.583], [9.643, 0.377, 23.256], [3.277, 9.129, 22.976], [2.953, 0.377, 24.791], [3.278, 5.628, 22.975], [0.552, 2.124, 22.774], [8.209, 0.375, 24.784], [4.394, 0.377, 23.267], [10.033, 2.016, 18.961], [0.668, 9.114, 20.664], [3.252, 7.524, 19.533], [6.004, 9.144, 20.606], [4.394, 3.879, 23.265], [4.988, 5.281, 18.844], [5.912, 2.006, 20.614], [9.545, 6.87, 17.033], [0.554, 9.122, 22.774], [8.526, 2.126, 22.968], [1.806, 2.126, 24.36], [2.952, 7.377, 24.789], [0.844, 5.552, 20.679], [1.98, 0.912, 20.256], [0.678, 8.703, 17.23], [9.515, 5.263, 16.203], [7.266, 2.118, 16.932], [4.468, 8.558, 15.575], [10.097, 5.774, 19.227], [8.29, 10.285, 12.554], [7.446, 5.62, 18.674], [2.64, 0.785, 18.516], [0.726, 6.502, 13.054], [9.949, 3.95, 21.211], [7.042, 9.428, 15.287], [2.195, 2.595, 18.034], [3.529, 7.072, 15.822], [0.483, 4.294, 16.724], [7.554, 5.456, 15.989], [0.067, 1.714, 14.901], [6.259, 5.579, 17.265], [2.659, 7.417, 17.328], [7.197, 1.942, 18.78], [4.56, 5.588, 16.117], [7.134, 0.18, 14.041], [2.386, 6.877, 14.524], [4.852, 8.71, 18.978], [1.223, 0.461, 17.392], [6.166, 3.59, 16.99], [3.891, 10.473, 17.541]]}, "structure_after_r2SCAN": {"cell_angstrom": [10.5, 10.5, 30.0], "elements": "O O Si O O O O O O O Si O O O Si Si O O Si Si O O Si Si O O Si O Si Si O Si Si Si Si Si O Si Si O Si O Si O O O O O Si O O O O O O Si O O O O O O O Si O O Si O O O O O O Hf Hf Hf O O O Hf O O O O O Hf O O O Hf Hf Hf O O O Hf O O O O O Hf O O O O O O O Hf O O O O Hf O Hf O O Hf Hf O O O Hf O O O O O Hf O Hf Hf Hf Hf O Hf O O O Hf O Hf O Na W W O O O O W Na O O O W O O O W O O O W O O O O O", "tags": "101000101101001011110110100000111000111111111010111100001000001000010111221122212111221111121222212112122121221211111212211122222221111211122221111111111111111111111111111", "positions_angstrom": [[8.487, 8.898, 10.074], [10.096, 2.97, 6.133], [1.065, 9.771, 11.38], [10.276, 7.886, 8.256], [8.275, 9.634, 7.612], [0.673, 5.413, 7.374], [7.73, 1.966, 7.576], [6.567, 9.819, 5.468], [1.093, 6.297, 9.848], [0.779, 0.635, 12.188], [7.968, 6.648, 6.482], [6.012, 5.801, 12.846], [10.433, 0.871, 7.677], [6.603, 4.826, 8.474], [6.354, 7.12, 11.946], [10.237, 1.318, 6.122], [4.314, 3.766, 13.055], [9.753, 2.864, 12.33], [8.361, 3.229, 11.58], [2.365, 5.492, 10.464], [8.426, 7.992, 5.626], [3.232, 2.448, 11.134], [5.72, 4.245, 12.401], [3.906, 7.888, 8.032], [3.432, 6.587, 10.938], [9.047, 0.356, 5.498], [1.273, 0.52, 8.508], [5.052, 3.951, 6.652], [8.095, 9.594, 6.0], [8.754, 8.41, 8.564], [5.557, 4.282, 10.776], [3.772, 8.171, 11.031], [3.057, 2.794, 9.571], [2.573, 0.771, 5.968], [4.541, 2.48, 7.103], [5.128, 10.182, 6.133], [2.506, 9.03, 11.63], [0.369, 1.916, 13.142], [8.697, 8.916, 11.681], [7.848, 7.674, 12.316], [6.747, 5.122, 10.034], [5.128, 8.204, 11.948], [2.865, 3.385, 12.402], [2.818, 4.396, 9.382], [2.014, 4.682, 11.824], [2.347, 10.496, 7.404], [7.056, 3.304, 12.571], [4.578, 6.407, 7.883], [8.51, 2.483, 8.757], [8.18, 4.655, 10.73], [6.496, 6.669, 10.388], [8.284, 2.157, 10.317], [7.896, 7.128, 8.051], [5.435, 1.147, 6.815], [3.135, 2.264, 6.307], [9.962, 4.317, 7.095], [5.378, 0.326, 12.996], [4.354, 2.448, 8.709], [2.32, 7.533, 7.793], [6.473, 6.124, 6.124], [8.878, 5.3, 6.372], [1.109, 0.936, 5.288], [4.057, 8.597, 9.493], [0.96, 6.769, 8.268], [9.624, 3.639, 8.542], [4.681, 8.892, 7.018], [5.628, 5.337, 7.275], [1.775, 1.952, 9.076], [3.78, 10.468, 5.209], [10.337, 8.747, 11.85], [1.797, 2.699, 13.366], [0.978, 10.05, 9.768], [5.446, 5.292, 22.168], [6.701, 1.79, 23.749], [0.168, 1.996, 20.14], [8.336, 0.028, 18.705], [8.169, 5.294, 22.355], [5.447, 1.791, 22.167], [5.409, 0.042, 24.124], [5.809, 5.108, 20.044], [5.407, 7.047, 24.124], [2.0, 5.347, 18.656], [1.502, 7.167, 20.284], [9.6, 5.258, 14.142], [0.154, 3.543, 24.116], [9.285, 7.043, 22.642], [9.528, 7.16, 20.484], [6.862, 7.014, 20.022], [1.561, 3.447, 20.17], [5.46, 9.069, 16.602], [-0.125, 2.002, 16.581], [6.703, 8.789, 23.749], [7.003, 9.012, 18.03], [2.921, 1.794, 22.364], [5.449, 8.788, 22.166], [9.283, 3.543, 22.641], [0.155, 0.042, 24.117], [5.91, 0.485, 15.8], [8.171, 8.792, 22.356], [4.199, 3.644, 20.479], [9.574, 0.047, 20.488], [4.033, 7.046, 22.654], [7.457, 1.682, 14.455], [7.85, 7.041, 24.172], [2.595, 3.543, 24.176], [6.647, 3.372, 20.098], [5.407, 3.545, 24.124], [4.39, -0.11, 20.524], [7.848, 3.543, 24.168], [1.446, 8.792, 23.749], [3.882, 1.689, 18.697], [0.153, 7.043, 24.117], [5.836, 7.028, 16.503], [2.002, 8.964, 18.593], [8.47, 7.008, 18.726], [6.886, 0.006, 20.166], [3.013, 3.596, 18.824], [0.197, 5.287, 22.16], [9.601, 8.816, 18.512], [1.447, 5.29, 23.748], [6.702, 5.293, 23.749], [4.27, 6.994, 20.481], [8.555, 0.614, 16.621], [8.517, 3.146, 16.345], [9.284, 0.044, 22.643], [2.919, 8.795, 22.364], [2.594, 0.043, 24.179], [2.919, 5.294, 22.362], [0.194, 1.791, 22.162], [7.85, 0.041, 24.171], [4.035, 0.044, 22.655], [9.619, 1.696, 18.484], [0.461, 8.917, 20.061], [2.96, 7.132, 18.893], [5.661, 8.772, 20.019], [4.035, 3.545, 22.652], [4.578, 5.042, 18.257], [5.549, 1.644, 20.021], [9.241, 6.694, 16.49], [0.196, 8.788, 22.162], [8.167, 1.792, 22.355], [1.448, 1.792, 23.748], [2.593, 7.043, 24.177], [0.41, 5.282, 20.056], [1.555, 0.435, 19.778], [0.306, 8.498, 16.542], [9.238, 5.026, 15.807], [7.067, 1.869, 16.385], [4.135, 8.3, 15.044], [9.628, 5.436, 18.604], [8.127, 10.204, 12.482], [7.037, 5.357, 18.138], [2.418, 0.382, 18.041], [0.291, 6.316, 12.595], [9.594, 3.622, 20.596], [6.743, 8.989, 14.746], [1.737, 2.282, 17.704], [3.214, 6.797, 15.254], [0.232, 4.07, 16.282], [7.284, 5.12, 15.492], [-0.122, 1.537, 14.6], [5.913, 5.263, 16.692], [2.29, 7.087, 16.737], [6.722, 1.446, 18.158], [4.234, 5.288, 15.53], [6.811, 0.061, 13.863], [2.088, 6.658, 13.938], [4.585, 8.319, 18.339], [1.031, 0.184, 16.861], [5.854, 3.259, 16.452], [3.713, 10.238, 16.988]]}, "run_times": ["melt and quench of 2 cells with the learned potential PET-MAD, 64 runs (171 atoms): 2,325 to 6,696 s each on 4 vCPUs (AMD EPYC, Intel Xeon).", "r²SCAN relaxation, 127 runs (171 atoms): 141 to 1,203 s each on 16 vCPUs (AMD EPYC, Intel Xeon).", "HSE06 single point, 4 runs (171 atoms): 728 to 1,085 s each on 16 vCPUs (AMD EPYC, Intel Xeon)."]}